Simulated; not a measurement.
{"formula": "La6ZnIn2", "space_group": "P-62m", "property": "plasma frequency and Fermi velocity", "method": {"name": "r²SCAN", "program": "The DFT code and BoltzTraP2 26.3.1", "known_error": "In our tests on 28 metals, its plasma frequencies missed the measured ones by 13% in the median and were mostly too high, most of all in the magnets Fe and FeSn, at 1.7 and 2.6 times the measured."}, "notes": ["BoltzTraP2 interpolated the bands from 325 irreducible k-points. The sums over the Fermi surface are at 300 K, without spin–orbit coupling. The plasma frequency is Drude's, unscreened. All electrons are taken to have one mean free path λ, which isn't calculated. Correlations that make electrons heavier are left out.", "These are the figures of the magnetic order that is given, and can change much with that order."], "caution": "The crystal's structure or ground state is in some doubt; see the notes after the results.", "values": {"plasma_frequency_eV": 2.24, "rms_fermi_velocity_1e5_m_per_s": 2.7, "resistivity_times_mean_free_path_1e-16_ohm_m2": 29.9, "lowest_plasma_frequency_eV": 1.64, "highest_plasma_frequency_eV": 3.11, "resistivity_times_mean_free_path_along_best_axis_1e-16_ohm_m2": 17.2, "resistivity_times_mean_free_path_along_worst_axis_1e-16_ohm_m2": 47.6, "spin_polarisation_of_current_percent": 5}, "structure": {"cell": {"a": 9.274, "c": 3.93}, "sites": [["La", "3f", 0.399, 0, 0], ["La", "3g", 0.7378, 0, 0.5], ["Zn", "1a", 0, 0, 0], ["In", "2d", "1/3", "2/3", 0.5]], "relaxed_in": "r²SCAN", "starting_structure": "a calculated one from the Alexandria database"}, "ground_state": {"method": "r²SCAN", "program": "dft", "energy_above_hull_meV_per_atom": 42, "magnetic_order": "ferrimagnetic", "kind_of_order_is_decided_in_this_method": false}, "notes_on_the_results": {"notes": ["The plasma frequency is 1.64 eV in the ab plane and 3.11 along c, with a root mean square of 2.24.", "The resistivity times λ is 47.6 × 10⁻¹⁶ Ω m² in the ab plane and 17.2 along c, with a harmonic mean of 29.9.", "The mean plasma frequency is 1.62 eV for the majority spin and 1.54 eV for the minority spin, which add in squares. In these sums the two spins have 0.42 and 0.43 states per eV and atom, with root-mean-square velocities of 2.78 and 2.61 × 10⁵ m/s. With one relaxation time, the current's spin polarisation is 5%, in favour of the majority spin.", "The remaining notes are on the crystal's structure and ground state.", "Started from a learned potential's guess instead, DFT relaxes the crystal into another form, with space group P-62m and 33.12 Å³ per atom, which is 11 meV per atom lower, and which the energy above the hull doesn't count.", "The magnetic order is undecided, since the lowest states are too close to rank with confidence. DFT often gives a metal weak moments that the real one lacks, so this one's may not be real."]}, "run_times": {"this_property": ["r²SCAN single point with band energies, 5 runs (9 atoms, 468 k-points, spin-polarised): from 83 s (bands at 54 k-points) to 2.0 min (bands at 320 k-points) on 16 vCPUs (AMD EPYC), summing to 8.4 min.", "BoltzTraP2, band interpolation and Boltzmann transport, 3 runs (9 atoms, 17 bands): from 6 s (54 irreducible k-points) to 8 s (325 irreducible k-points) on 4 vCPUs (AMD EPYC), summing to 21 s.", "Together these used 2.3 vCPU-hours."]}}